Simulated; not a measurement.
{"formula": "Rb3KTl2Cl6", "space_group": "C2/m", "property": "effective masses", "method": {"name": "r²SCAN+rVV10 without spin–orbit coupling or phonons, as the bare bands' conductivity masses, averaged over each edge's carriers at 300 K", "program": "The DFT code and BoltzTraP2 26.3.1"}, "notes": ["A carrier's mass is the harmonic mean over directions.", "The distance to the next band is the least at one k-point, among the states within 0.1 eV of the edge.", "Spin–orbit coupling on its heavy atoms can change the masses markedly.", "Coordinates of k are in the reciprocal axes of the conventional cell.", "The remaining notes are on the crystal's structure and ground state.", "Without spin–orbit coupling, the gap in r²SCAN+rVV10 of a halide of Tl or Pb is typically about 10% too narrow.", "With spin–orbit coupling a gap in r²SCAN+rVV10 is usually too narrow, so it needn't be nearer the real one than the gap without."], "caution": "Some of these results are doubtful; see the notes after them.", "structure": {"cell": {"a": 7.899, "b": 13.669, "c": 7.849, "beta": 109.58}, "sites": [["Rb", "2a", 0, 0, 0], ["Rb", "4g", 0, 0.3305, 0], ["K", "2d", 0, 0.5, 0.5], ["Tl", "4h", 0, 0.1657, 0.5], ["Cl", "4i", 0.2542, 0, 0.7443], ["Cl", "8j", 0.244, 0.3362, 0.7413]], "relaxed_in": "r²SCAN+rVV10", "starting_structure": "a calculated one from the Alexandria database"}, "values": {"electron_mass_mₑ": 0.65, "electron_masses_by_direction_mₑ": {"at 6° from a": 0.58, "along b": 0.59, "at 6° from the normal to the ab plane": 0.84}, "electron_density_of_states_mass_mₑ": 0.64, "effective_density_of_conduction_states_at_300_K_per_cm3": 1.3e+19, "conduction_bottom_at": "zone-boundary point k = (0, 0, 0.5)", "distance_to_the_next_conduction_band_eV": 0.9, "hole_mass_mₑ": 7.1, "hole_masses_by_direction_mₑ": {"at 17° from a": 4.5, "along b": 8.7, "at 17° from the normal to the ab plane": 12}, "hole_density_of_states_mass_mₑ": 10, "effective_density_of_valence_states_at_300_K_per_cm3": 8.2e+20, "valence_top_at": "near k = (0.11, 0, −0.23)", "distance_to_the_next_valence_band_eV": 0.0}, "ground_state": {"method": "r²SCAN+rVV10", "program": "dft", "energy_above_hull_meV_per_atom": 17, "magnetic_order": "none"}, "notes_on_the_results": {"notes": ["The valence band comes within 0.02 eV of its top at the zone-boundary point k = (0, 0, 0.5) too."], "on_the_method": {"known_error": "We have no test on bands as narrow as its holes', whose masses depend strongly on the functional, and whose real carriers often hop as small polarons."}}, "run_times": {"this_property": ["r²SCAN+rVV10 single point with band energies, 5 runs (12 atoms, 3×3×3 k-mesh): from 7 s (bands at 46 k-points) to 21 s (bands at 320 k-points) on 16 vCPUs (AMD EPYC), summing to 68 s.", "r²SCAN+rVV10 single point with band energies (12 atoms, 3×3×3 k-mesh, bands at 1 k-point): 8 s on 4 vCPUs (Intel Xeon).", "BoltzTraP2, band interpolation and Boltzmann transport (12 atoms, 3 bands, 553 irreducible k-points): 4 s on 4 vCPUs (AMD EPYC).", "Together these used 19 vCPU-minutes."]}}